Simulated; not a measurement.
{"formula": "Na2PbMnCl6", "space_group": "R3", "property": "relaxed structure and formation energy", "method": {"name": "r²SCAN+U+rVV10 (U = 1.7 eV on Mn)", "program": "dft", "known_error": "On oxides and halides with a U in our tests, it missed measured formation enthalpies by 0.03 eV per atom and volumes by 2% on average. Its competing phases and elements may have used any of our builds. Put on one zero, their energies agreed within 0.13 meV per atom in nine of ten, but about one magnetic run in fifty ended in another state."}, "notes": ["A learned potential took the relaxation's first steps, and DFT finished it. No distortion of lower symmetry was looked for, except any that an order of spins or orbitals brings, so the crystal may be unstable against one.", "The values with spin–orbit coupling rest on a further run, with no atom moved and the spins started along c. All the others leave it out. In our tests on four compounds of Pb, formation energies lay 0.12 eV per atom below measured enthalpies on average without the coupling, and 0.03 below with it.", "The hull is built from a list of measured and predicted phases of these elements, in the same method. Most of those were relaxed by a learned potential and then loosely by DFT, which in a few left the potential's cell as it was.", "The energies of the metals with a U, and of O₂, F₂ and Cl₂, each have a shift that is fitted to measured formation enthalpies.", "A label such as Na1 counts that element's sites, in the structure's order.", "The formation energy is relative to bcc Na, fcc Pb, Mn's fitted energy and Cl₂'s fitted energy.", "Our list of phases has no other structure of this formula, so none was compared.", "Its gap is called direct or indirect in the zone of the magnetic cell, which is twice as large as the crystal's primitive cell and folds its bands.", "In our tests on five chlorides and bromides, the gap in r²SCAN with a U was up to 1.5 eV too narrow.", "With spin–orbit coupling a gap in r²SCAN+U+rVV10 is usually too narrow, so it needn't be nearer the real one than the gap without.", "r²SCAN+U+rVV10 can choose the wrong magnetic order, or give one to a crystal that really has none."], "structure": {"cell": {"a": 6.873, "c": 18.531}, "sites": [["Na", "3a", 0, 0, 0], ["Na", "3a", 0, 0, 0.4915], ["Pb", "3a", 0, 0, 0.1972], ["Mn", "3a", 0, 0, 0.6908], ["Cl", "9b", 0.0069, 0.362, 0.4266], ["Cl", "9b", 0.0388, 0.6575, 0.268]], "relaxed_in": "r²SCAN+U+rVV10 (U = 1.7 eV on Mn)", "before_relaxation": {"source": "a calculated one from the Alexandria database", "space_group": "R3", "cell": {"a": 6.993, "c": 18.789}, "sites": [["Na", "3a", 0, 0, 0], ["Na", "3a", 0, 0, 0.4931], ["Pb", "3a", 0, 0, 0.1997], ["Mn", "3a", 0, 0, 0.6947], ["Cl", "9b", 0.0103, 0.3712, 0.4301], ["Cl", "9b", 0.048, 0.6696, 0.273]]}}, "values": {"formation_energy_eV_per_atom": -1.706, "energy_above_hull_meV_per_atom": 39, "band_gap_eV": 4.18, "gap_is_direct": false, "least_direct_gap_eV": 4.24, "density_g_per_cm3": 3.42, "volume_Å3_per_atom": 25.27, "magnetic_order": "antiferromagnetic", "kind_of_order_is_decided_in_this_method": true, "net_moment_μB_per_formula_unit": 0.0, "formation_energy_with_spin_orbit_eV_per_atom": -1.675, "band_gap_with_spin_orbit_eV": 3.45, "dimensions_of_bonding": 3, "is_polar": true, "nearest_neighbours_Å": {"Mn–Cl": 2.52, "Na–Cl": 2.7, "Pb–Cl": 2.82}, "neighbours": {"Na1": "6 Cl (3 at 2.70 and 3 at 2.83 Å) [NaCl₆ octahedron, angles 79 to 101°]", "Na2": "6 Cl (3 at 2.74 and 3 at 2.85 Å) [NaCl₆ octahedron, angles 75 to 102°]", "Pb": "6 Cl (3 at 2.82 and 3 at 2.96 Å) [PbCl₆ octahedron, angles 82 to 100°]", "Mn": "6 Cl (3 at 2.52 and 3 at 2.59 Å) [MnCl₆ octahedron, angles 84 to 96°]", "Cl1": "1 Mn at 2.52 Å, 2 Na at 2.74 and 2.83 Å and 1 Pb at 2.96 Å", "Cl2": "1 Mn at 2.59 Å, 2 Na at 2.70 and 2.85 Å and 1 Pb at 2.82 Å"}, "shortest_distances_of_other_pairs_Å": {"Na–Pb": 3.65, "Na–Mn": 3.69}, "lowest_mixture_of_other_formulas": [{"formula": "Na6MnCl8", "space_group": "Fm-3m", "share_of_atoms": 0.5, "formation_energy_eV_per_atom": -2.003, "structure_is_from": "the Materials Project"}, {"formula": "PbCl2", "space_group": "Pnma", "share_of_atoms": 0.3, "formation_energy_eV_per_atom": -1.389, "structure_is_from": "the Materials Project"}, {"formula": "MnCl2", "space_group": "R-3m", "share_of_atoms": 0.2, "formation_energy_eV_per_atom": -1.635, "structure_is_from": "the Materials Project"}], "energy_above_that_mixture_meV_per_atom": 39}, "notes_on_the_results": {"notes": ["The lowest orders that were compared lie within 1 meV per magnetic atom of each other, so in this method the crystal would order only below about 10 K, if at all, unless other pairs of spins couple more strongly.", "Through its 6 Cl, Na1 shares a face with 1 Pb, edges with 3 Mn, and corners with 6 Na (Na–Cl–Na 124 to 135°) and 3 Pb. Through its 6 Cl, Na2 shares a face with 1 Mn, edges with 3 Pb, and corners with 6 Na (Na–Cl–Na 124 to 135°) and 3 Mn. Through its 6 Cl, Pb shares a face with 1 Na, edges with 3 Na, and corners with 3 Na and 6 Mn. Through its 6 Cl, Mn shares a face with 1 Na, edges with 3 Na, and corners with 3 Na and 6 Pb.", "Occupations of the d shells' natural orbitals, out of 1 for each spin, with U = 1.7 eV on Mn: Mn, majority 1.00 × 3, 0.99 × 2 and minority 0.09 × 2, 0.02 × 3."]}, "run_times": {"relaxation_and_ground_state": ["The learned potential PET-OMat, first guess at the structure, which DFT may not use (10 atoms): 7 s on 4 vCPUs (AMD EPYC).", "r²SCAN+U+rVV10 single point, 3 runs (10 atoms, spin-polarised): from 11 s (50 k-points, light settings) to 18 s (50 k-points) on 4 vCPUs (Intel Xeon), summing to 43 s.", "r²SCAN+U+rVV10 single point, 6 runs (spin-polarised): from 6 s (20 atoms, 25 k-points, light settings) to 44 s (20 atoms, 100 k-points) on 16 vCPUs, summing to 1.7 min.", "r²SCAN+U+rVV10 relaxation (10 atoms, 50 k-points, spin-polarised, 6 steps): 9 s on 16 vCPUs (Intel Xeon).", "r²SCAN+U+rVV10 single point with band energies, 3 runs (20 atoms, spin-polarised): from 24 s (18 k-points, bands at 12 k-points) to 88 s (100 k-points, bands at 89 k-points) on 16 vCPUs (Intel Xeon), summing to 3.2 min.", "r²SCAN+U+rVV10+SOC single point with band energies, 2 runs (20 atoms, 18 k-points): 37 s (bands at 12 k-points) and 48 s (with a search for the band edges over many further k-points) on 16 vCPUs (Intel Xeon).", "Together these used 1.8 vCPU-hours."]}}